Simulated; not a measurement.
{"material": "amorphous Ga₆₆In₃₄ oxide", "nominal_atomic_percent": {"Ga": 26.4, "In": 13.6, "O": 60.0}, "how_its_cells_were_made": "The learned potential PET-MAD-S 1.6 cooled 6 melts of about 100 atoms (starting temperature 3100 to 3400 K) at 67 to 74 K/ps, with its pressure corrected to DFT's, to 45% of their starting temperature, and then to 300 K in a few ps. VASP, in r²SCAN+rVV10 without spin, then relaxed each glass's atoms and volume at 0 K. Springs kept the hot anions from pairing. So fast a quench leaves more disorder than a real glass has, and the composition may really crystallise or unmix.", "cell": "Number 2 of 6. One cell's values scatter about the glass's.", "atoms_in_the_cell": {"Ga": 27, "In": 13, "O": 60}, "structure": {"method": "A learned potential's quench, last relaxed in r²SCAN+rVV10 by our DFT code.", "cubic_cell_side_angstrom": 10.683, "positions_angstrom": {"Ga": [[5.6, 3.81, 5.56], [0.27, 10.09, 9.94], [4.21, 0.8, 1.18], [1.44, 7.8, 8.16], [8.59, 1.76, 9.73], [10.68, 2.63, 7.49], [8.81, 4.37, 5.35], [0.96, 0.64, 2.14], [5.67, 8.7, 3.25], [9.74, 7.15, 10.15], [0.7, 2.77, 4.48], [8.84, 8.84, 4.33], [4.18, 5.47, 7.78], [9.52, 6.94, 6.98], [5.91, 1.21, 3.77], [4.67, 7.48, 5.63], [6.4, 10.62, 10.12], [3.8, 9.8, 7.51], [8.43, 9.36, 1.46], [6.2, 1.4, 7.45], [9.59, 5.93, 2.75], [6.11, 7.8, 8.41], [8.73, 1.1, 5.49], [4.48, 3.99, 10.57], [9.85, 4.19, 10.66], [1.94, 2.16, 10.02], [6.46, 5.84, 3.61]], "In": [[3.22, 10.18, 4.03], [1.88, 5.54, 0.08], [7.45, 4.54, 8.42], [6.88, 6.24, 0.57], [8.75, 1.54, 2.23], [8.68, 9.75, 7.78], [2.94, 2.34, 6.62], [1.5, 5.61, 5.32], [0.71, 10.36, 6.14], [0.94, 8.07, 2.18], [3.72, 3.18, 3.03], [3.6, 6.36, 2.76], [3.97, 8.59, 0.1]], "O": [[0.18, 8.54, 0.23], [6.29, 7.32, 4.73], [4.26, 3.9, 6.85], [6.82, 1.53, 9.22], [1.12, 3.76, 6.51], [4.41, 9.64, 1.94], [7.84, 5.5, 2.37], [1.67, 6.57, 3.47], [3.53, 4.63, 1.41], [1.6, 1.83, 8.26], [2.98, 8.66, 8.81], [9.77, 10.4, 4.74], [9.95, 0.91, 7.07], [8.94, 7.72, 8.54], [5.12, 8.59, 7.03], [4.78, 4.95, 3.96], [8.3, 7.82, 0.54], [7.68, 1.58, 3.96], [1.42, 9.81, 3.13], [5.49, 7.38, 10.08], [2.63, 7.3, 1.02], [5.35, 1.95, 2.14], [0.64, 7.11, 6.58], [3.44, 5.02, 9.38], [4.58, 10.55, 10.23], [7.4, 0.35, 6.54], [3.68, 2.32, 10.59], [6.86, 9.44, 8.81], [8.86, 5.25, 6.96], [1.73, 1.33, 5.22], [6.0, 6.04, 7.73], [0.46, 9.42, 8.16], [9.38, 3.14, 8.74], [6.21, 4.43, 10.27], [8.71, 8.33, 6.07], [6.77, 3.11, 6.98], [9.66, 2.74, 5.41], [10.11, 5.15, 4.32], [7.33, 0.14, 0.97], [4.79, 2.31, 4.81], [7.5, 9.2, 3.1], [9.85, 10.51, 1.77], [0.72, 6.51, 9.29], [8.66, 5.46, 9.98], [10.51, 5.69, 1.13], [7.12, 4.5, 4.76], [0.95, 3.65, 10.48], [5.6, 6.99, 2.18], [2.82, 1.25, 2.45], [8.83, 2.76, 0.59], [9.75, 7.75, 3.12], [5.28, 10.3, 4.33], [3.33, 6.44, 6.46], [2.63, 9.63, 6.08], [2.11, 3.89, 4.13], [9.28, 0.09, 9.6], [1.33, 0.61, 0.21], [4.41, 0.88, 7.42], [0.06, 2.11, 2.85], [3.92, 8.09, 4.05]]}}, "density": {"method": "The volume that VASP's r²SCAN+rVV10 gave after the learned potential's quench.", "known_error": "It was 4% from the measured density (root mean square) in 45 oxide glasses and dense films.", "g_per_cm3": 5.9}, "thermal_conductivity": {"method": "Calculated by the harmonic theory of Allen and Feldman, in r²SCAN+rVV10 without spin, by our plane-wave PAW DFT code. That relaxed the cell's atoms again at its volume, to 0.003 eV/Å, and found its force constants by perturbation theory, at 500 eV and Γ. They were interpolated to 4×4×4 wavevectors, with the long-ranged forces of the Born charges. A mode's diffusivity sums its couplings to the others by the heat flux, and we gave that sum's delta function a Gaussian's standard deviation of 1.1 meV, which is four spacings of the lower half of the modes. The modes have Bose–Einstein statistics, and the structure is frozen at every temperature. Anharmonicity, the long free paths of sound waves, any electrons' heat and a film's interfaces are left out.", "known_error": "It usually reads low, and it failed its check on films. For about 55 bulk oxide glasses at room temperature, it gave a median 0.8 of the measured value, and 0.65 to 1.1 for eight in ten. About a quarter of those were measured as diffusivities, which we multiplied by our own heat capacities. For 19 oxide and nitride films the median was 0.8 too, but that range was 0.5 to 1.6, and it predicted the changes between one laboratory's films no better than assuming none. In–Zn and In–Ga–Zn oxides read 0.45 to 0.75, and no oxide of Hf or Zr could be checked. Other temperatures are nearly unchecked, and the cold values can be much lower still, as Si₃N₄'s was at 100 K.", "at_300_k_w_per_m_k": 0.825, "along_x_y_and_z_at_300_k_w_per_m_k": [0.775, 0.839, 0.862], "by_temperature_w_per_m_k": {"100 K": 0.47, "150 K": 0.613, "200 K": 0.71, "250 K": 0.778, "300 K": 0.825, "400 K": 0.884, "500 K": 0.917, "600 K": 0.936}}, "dielectric_response": {"method": "Perturbation theory in r²SCAN+rVV10 by our DFT code, on a shifted 2×2×2 mesh, with the ions' part from the harmonic modes at Γ. One soft mode can dominate that part in a cell.", "known_error": "These weren't themselves checked against measurements. In 356 oxide cells both constants were a median 2% above those of a method in VASP, whose static constant erred by about 25% against measured oxides. That one was 1.6 to 1.8 times too high for five of nine films with much La or Zr, and only 0.4 to 0.6 of the four highest measured constants, those of Nb₂O₅, SrTa₂O₆, LaLuO₃ and a bismuth borate.", "electronic_dielectric_constant": 3.9, "static_dielectric_constant": 13.4, "mean_born_charges_e": {"Ga": 2.93, "In": 3.3, "O": -2.03}}, "run_times": ["r²SCAN+rVV10 relaxation, perturbation theory with a field and Allen–Feldman sums in our DFT code (100 atoms): 559 s on 16 vCPUs (AMD EPYC)."]}